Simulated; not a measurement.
{"formula": "Ba3Au3In8", "space_group": "Immm", "property": "optical response and colour of a metal", "method": {"name": "r²SCAN", "program": "dft", "known_error": "In our tests on 21 metals, its reflectance near 633 nm missed the measured one by 4 percentage points in the median, but by 19 to 28 in copper, TiN and AuAl₂, and in an earlier test by 38 in VN."}, "notes": ["The spectrum is that of independent particles, without local fields or spin–orbit coupling. The free electrons' damping isn't calculated, but taken as 0.1 eV. The transitions between bands are smeared by 0.1 eV, and their lifetimes, which would smooth peaks and dips, are left out.", "A reflectance is a flat surface's at normal incidence, and the colour is that of its mirror reflection in daylight. They and ε are means over polarisations. The film is free-standing and has that mean ε, and the sunlight is AM1.5G. The sphere is far smaller than the wavelength, and a value for a range is a mean over photon energy.", "r²SCAN puts the filled d bands of Au too high, so any transitions from them begin too low, in a true metal by some tenths of an eV.", "The lowest plasmon is taken as the first energy at which ε₁ rises through zero with an ε₂ under 2, or under 5 if that zero is sharp. The strongest peak of energy loss can lie far higher. Over 8 eV ε₁ often grazes zero, so the plasmon can be many eV wide, and another zero could have counted. Its energy hasn't been tested against measurement."], "values": {"unscreened_plasma_energy_of_free_electrons_eV": 3.16, "least_unscreened_plasma_energy_over_polarisations_eV": 3.07, "polarisation_of_plasmon_and_onset": "none, as they are those of the mean ε", "lowest_plasmon_eV": 10.41, "interband_onset_eV": null, "reflectance_percent": {"450 nm": 62, "550 nm": 62, "633 nm": 60, "650 nm": 60}, "permittivity_at_633_nm": {"ε1": -3.1, "ε2": 26}, "interband_ε2": {"0.5 eV": 66, "0.75 eV": 50, "1 eV": 35, "1.25 eV": 30, "1.5 eV": 27, "2 eV": 26, "3 eV": 11, "5 eV": 4.3}, "plasmonic_quality_−ε1/ε2_at_633_nm": 0.12, "colour_CIELAB": {"L*": 83, "a*": -2, "b*": 0, "C*": 2}, "sunlight_absorbed_by_an_opaque_piece_percent": 38, "daylight_through_a_10_nm_film_percent": 18, "width_of_hyperbolic_range_eV": 0.0, "absorption_of_a_small_sphere_in_water_um2_per_um3": {"400 to 700 nm": 15, "700 to 1350 nm": 4.4}, "mean_interband_ε2_from_800_to_2500_nm": 40}, "structure": {"cell": {"a": 4.901, "b": 11.681, "c": 13.698}, "sites": [["Ba", "2a", 0, 0, 0], ["Ba", "4i", 0, 0, 0.3336], ["Au", "2d", 0.5, 0, 0.5], ["Au", "4h", 0, 0.2493, 0.5], ["In", "8l", 0, 0.2822, 0.1166], ["In", "8l", 0, 0.3677, 0.3243]], "relaxed_in": "r²SCAN", "starting_structure": "a calculated one from the Alexandria database"}, "ground_state": {"method": "r²SCAN", "program": "dft", "energy_above_hull_meV_per_atom": 83, "magnetic_order": "none"}, "notes_on_the_results": {"notes": ["The free electrons' plasma energy is 3.16 eV (3.2 along a, 3.1 along b and 3.2 along c). The mean ε₁ first rises through zero at 1.36 eV, but with an ε₂ of 27 that is too damped to count as a plasmon. The lowest zero that is sharp, or has little loss, is the plasmon at 10.41 eV.", "The mean ε₂ of the transitions between bands is already over 1 at 0.3 eV, the lowest energy that is looked at, so no onset is given. A clear window, in which it stays under 1 just above the plasmon, is looked for only where the plasmon lies under 5 eV.", "At 633 nm, by axis, ε is 4.8 + 32i along a, −3.3 + 14i along b and −11 + 32i along c. Depending on the polarisation, it reflects 59% along a, 53% along b and 67% along c, a contrast of 14 points.", "The absorption of a small sphere of it in water has no strong, clear peak between 0.5 and 5 eV, but rises to 122 μm² per μm³ by 5 eV. The sphere's plasmon needs ε₁ near −3.5 and a small ε₂.", "From 0.67 eV to 2.08 eV, ε₁ is negative for one polarisation and positive for another. But to count as hyperbolic it has to be larger in size than ε₂ in both, and no such range is 0.05 eV wide. Within that stretch it comes nearest at 1.21 eV, where ε is 14 + 21i along a, −17 + 25i along b and −0.92 + 48i along c."]}, "run_times": {"this_property": ["r²SCAN single point with independent-particle optics (14 atoms, 160 k-points, 80-point k-mesh for the optics, 220 bands, k·p interpolation between the k-points): 4.4 min on 4 vCPUs (Intel Xeon)."]}}